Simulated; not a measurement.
{"material": "amorphous Si₆₇La₁₉Ti₁₄ oxide", "nominal_atomic_percent": {"La": 6.54, "O": 65.58, "Si": 23.06, "Ti": 4.82}, "how_its_cells_were_made": "The learned potential PET-MAD-S 1.6 cooled 6 melts of about 99 atoms (starting temperature 3800 to 4200 K) at 84 to 92 K/ps, with its pressure corrected to DFT's, to 45% of their starting temperature, and then to 300 K in a few ps. VASP, in r²SCAN+rVV10 without spin, then relaxed each glass's atoms and volume at 0 K. Springs kept the hot anions from pairing. So fast a quench leaves more disorder than a real glass has, and the composition may really crystallise or unmix.", "cell": "Number 6 of 6. One cell's values scatter about the glass's.", "atoms_in_the_cell": {"La": 6, "O": 65, "Si": 23, "Ti": 5}, "structure": {"method": "A learned potential's quench, last relaxed in r²SCAN+rVV10 by our DFT code.", "cubic_cell_side_angstrom": 11.308, "positions_angstrom": {"La": [[8.56, 6.28, 3.97], [2.19, 9.96, 5.75], [0.85, 0.8, 2.06], [0.72, 8.67, 9.98], [8.15, 8.37, 11.03], [1.28, 6.29, 3.29]], "O": [[8.65, 0.85, 0.64], [5.14, 7.82, 3.93], [6.86, 10.58, 2.91], [4.08, 8.4, 1.62], [10.41, 5.03, 2.92], [8.17, 10.71, 9.83], [2.97, 2.47, 5.64], [2.91, 5.26, 1.88], [5.45, 1.26, 4.19], [6.39, 4.95, 0.08], [7.87, 0.15, 5.09], [2.2, 2.61, 0.68], [1.06, 10.3, 0.8], [3.58, 8.08, 6.45], [0.96, 7.69, 1.36], [4.77, 2.8, 7.63], [4.74, 5.91, 6.32], [7.98, 6.75, 1.48], [5.37, 5.29, 8.98], [10.19, 2.48, 2.03], [5.58, 3.46, 5.39], [8.79, 4.3, 0.89], [4.81, 3.31, 2.66], [4.29, 10.29, 3.52], [2.19, 5.99, 5.4], [11.25, 9.63, 5.64], [1.87, 4.24, 9.88], [9.79, 4.32, 6.55], [1.82, 3.08, 3.31], [8.45, 2.09, 6.65], [11.28, 9.69, 3.02], [7.49, 2.18, 2.63], [8.93, 9.26, 4.08], [0.17, 4.32, 0.64], [2.17, 10.17, 8.54], [6.47, 0.5, 7.25], [6.9, 4.84, 2.71], [6.03, 9.38, 6.27], [9.82, 8.87, 9.06], [7.3, 4.34, 7.33], [7.16, 6.93, 5.64], [0.14, 2.19, 10.51], [6.36, 1.04, 10.67], [2.51, 8.48, 3.81], [9.35, 0.3, 2.99], [3.4, 8.91, 10.41], [10.67, 0.04, 9.27], [0.39, 2.87, 5.52], [0.65, 6.55, 9.41], [10.65, 7.41, 4.24], [8.0, 3.94, 4.74], [0.82, 4.58, 7.55], [4.97, 0.57, 1.58], [8.87, 1.9, 9.61], [8.96, 10.87, 7.34], [5.69, 9.82, 0.08], [4.9, 10.07, 8.55], [2.82, 6.04, 8.05], [1.48, 0.73, 4.3], [10.91, 2.32, 7.94], [3.85, 0.15, 10.46], [5.41, 7.28, 10.87], [10.17, 8.99, 0.6], [7.6, 6.65, 9.74], [4.14, 0.06, 6.39]], "Si": [[3.52, 10.23, 9.39], [5.21, 0.12, 0.04], [6.2, 6.0, 10.14], [10.57, 9.0, 4.35], [8.24, 10.68, 3.77], [4.61, 8.53, 0.12], [1.14, 3.39, 11.02], [8.83, 1.55, 2.08], [3.98, 8.69, 3.21], [0.2, 9.07, 1.51], [9.43, 10.38, 8.79], [5.42, 0.08, 3.09], [1.51, 5.39, 8.76], [3.18, 6.49, 6.52], [1.67, 2.28, 4.73], [5.38, 10.58, 7.1], [10.48, 1.67, 9.32], [11.15, 3.53, 6.89], [8.32, 3.67, 6.29], [7.48, 5.23, 1.24], [7.97, 0.58, 6.61], [10.22, 4.12, 1.64], [7.96, 0.88, 10.5]], "Ti": [[6.35, 3.28, 3.66], [3.16, 3.61, 2.06], [5.59, 7.65, 5.7], [5.51, 4.45, 7.35], [4.64, 1.96, 6.01]]}}, "density": {"method": "The volume that VASP's r²SCAN+rVV10 gave after the learned potential's quench.", "known_error": "It was 4% from the measured density (root mean square) in 45 oxide glasses and dense films.", "g_per_cm3": 3.17}, "thermal_conductivity": {"method": "Calculated by the harmonic theory of Allen and Feldman, in r²SCAN+rVV10 without spin, by our plane-wave PAW DFT code. That relaxed the cell's atoms again at its volume, to 0.003 eV/Å, and found its force constants by perturbation theory, at 500 eV and Γ. They were interpolated to 4×4×4 wavevectors, with the long-ranged forces of the Born charges. A mode's diffusivity sums its couplings to the others by the heat flux, and we gave that sum's delta function a Gaussian's standard deviation of 1.4 meV, which is four spacings of the lower half of the modes. The modes have Bose–Einstein statistics, and the structure is frozen at every temperature. Anharmonicity, the long free paths of sound waves, any electrons' heat and a film's interfaces are left out.", "known_error": "It usually reads low, and it failed its check on films. For about 55 bulk oxide glasses at room temperature, it gave a median 0.8 of the measured value, and 0.65 to 1.1 for eight in ten. About a quarter of those were measured as diffusivities, which we multiplied by our own heat capacities. For 19 oxide and nitride films the median was 0.8 too, but that range was 0.5 to 1.6, and it predicted the changes between one laboratory's films no better than assuming none. In–Zn and In–Ga–Zn oxides read 0.45 to 0.75, and no oxide of Hf or Zr could be checked. Other temperatures are nearly unchecked, and the cold values can be much lower still, as Si₃N₄'s was at 100 K.", "cautions": ["Some of these results are doubtful; see the notes after them."], "at_300_k_w_per_m_k": 0.686, "along_x_y_and_z_at_300_k_w_per_m_k": [0.639, 0.628, 0.79], "by_temperature_w_per_m_k": {"100 K": 0.371, "150 K": 0.493, "200 K": 0.578, "250 K": 0.639, "300 K": 0.686, "400 K": 0.75, "500 K": 0.79, "600 K": 0.816}, "notes_on_the_results": {"cautions": ["In this cell, some interpolated modes away from Γ are imaginary, and are left out."]}}, "dielectric_response": {"method": "Perturbation theory in r²SCAN+rVV10 by our DFT code, on a shifted 2×2×2 mesh, with the ions' part from the harmonic modes at Γ. One soft mode can dominate that part in a cell.", "known_error": "These weren't themselves checked against measurements. In 356 oxide cells both constants were a median 2% above those of a method in VASP, whose static constant erred by about 25% against measured oxides. That one was 1.6 to 1.8 times too high for five of nine films with much La or Zr, and only 0.4 to 0.6 of the four highest measured constants, those of Nb₂O₅, SrTa₂O₆, LaLuO₃ and a bismuth borate.", "electronic_dielectric_constant": 2.77, "static_dielectric_constant": 8.37, "mean_born_charges_e": {"La": 3.96, "O": -1.85, "Si": 3.31, "Ti": 4.11}}, "run_times": ["r²SCAN+rVV10 relaxation, perturbation theory with a field and Allen–Feldman sums in our DFT code (99 atoms): 487 s on 16 vCPUs (AMD EPYC)."]}